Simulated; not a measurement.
{"step": "CH2NH* → CH2N* + H*", "face": "PtSi(011)", "about": "Part of a network of reactions for the thermal atomic layer deposition of PtSi on itself. The slab was cut from the crystal at rev-vdW-DF2's lattice (a = 5.657, b = 3.626, c = 5.967 Å), and is 8.2 Å thick, with its lowest 50% of atoms held and Si outermost. In rev-vdW-DF2 it had the lowest surface energy of 37 endings of 9 low-index faces that aren't polar, each in its smallest cell, at chemical potentials midway between those of the film's equilibria with its two neighbouring solids. In rev-vdW-DF2's tests of this slab with Cl, CO and an adatom, a finer k-mesh than the energies' moved an energy of adsorption by up to 0.02 eV (1.4%), and more held layers by 0.11 eV (9.7%), where the percentages are of those energies' mean size.", "method": "Plane-wave PAW DFT in our DFT code. rev-vdW-DF2 made the structures and vibrations, from starts that learned potentials proposed, and r²SCAN+rVV10, optB88-vdW and RPBE are single points on those structures. optB88-vdW is close kin to rev-vdW-DF2, so their agreement shows little, and RPBE has no dispersion, so it binds large fragments too weakly. A star marks what is adsorbed. Each fragment is alone in its cell on a clean face, where a film that grows is crowded and rough. Energies are electronic, with no zero-point energy unless they say so. The slab is Pt48Si48, with its lowest 48 atoms held, in a cell of 1.58 nm² by 25 Å, with a dipole correction. Its k-mesh is 2×2 shifted for structures and 2×2 shifted for energies, which are extrapolated from a Gaussian smearing of 0.2 eV. Each energy had a search for lower electronic states. rev-vdW-DF2's also tested for a magnet, and the other methods have spin only where it found one. Wavenumbers are with the slab held still, so by the reduced mass the stretch of a bond to one of its atoms is too low, by up to about half where that atom is much the lighter. Reactants and products are each at their lowest found, and apart, from runs that aren't among those timed here. Free molecules and solids were relaxed in rev-vdW-DF2 too, in cells and meshes of their own, and each method has one cutoff for them and the slab. Atoms count as bonded within 1.22 times the sum of their covalent radii plus 0.1 Å, and hollows of different stacking aren't told apart.", "search": "The learned potential PET-MAD began 18 scans and 40 guesses with the bonds half made, and refined the lowest, which it also tried at 24 other places. Another learned potential climbed from 32 copies of the lowest tops. DFT tried 2 of the lowest paths, and a lower one may exist. Moves between sites and conformers are taken to be faster than the step. One calculator jumped between all these structures, which is the likely cause of any warning on its trajectory's energy.", "known_errors": ["Against 15 barriers of small molecules on Ru, Rh, Ir and NiAl, derived from measurements (three are those of functionals that match molecular beams, one of them RPBE), the mean absolute error was 0.41 eV (46% of the mean size) in rev-vdW-DF2, 0.50 (55%) in r²SCAN+rVV10, 0.35 (39%) in optB88-vdW and 0.16 (18%) in RPBE. On average rev-vdW-DF2 put the 7 from the gas 0.56 eV (77%) too low, the 5 splittings on the surface 0.29 eV (31%) too low and the 3 recombinations 0.28 eV (22%) too high. In rev-vdW-DF2, 29 differences between them of over 0.2 eV (0.87 on average) were 58% off, and 86% had the right sign. So rev-vdW-DF2 missed our pass mark (0.2 eV and 25%, with differences under 50% off and 85% right in sign). RPBE met it. Trends between faces are barely tested. No measured case had a halogen, a precursor or a large ligand, or was on Mo or a silicide.", "A random 162 steps were searched again on PET-MAD alone, about three times as hard and from another seed. In rev-vdW-DF2 its top was over 0.1 eV lower (about 14% of a typical barrier) in 24, and that much higher in 11. Only 10 of the lower ones were converged saddles that lead to the products, and those were at most 0.5 eV lower.", "As a test of the program alone, VASP made r²SCAN+rVV10 single points on the same structures for 1099 steps of smaller fragments without spin. Its barriers differed from our DFT code's by a mean 0.004 eV (0.6% of their mean size), and by at most 0.03."], "outcome": "The top is a saddle that was converged on DFT's forces, with a negative curvature along its mode. DFT relaxations from its two sides gave the structures before and after it. Those could stop at 0.05 eV/Å, so either may be a shelf and no true minimum.", "top_above_the_reactants_eV": {"rev-vdW-DF2": 1.48, "r²SCAN+rVV10": 1.62, "optB88-vdW": 1.48, "RPBE": 1.42, "range": "0.20 eV, 13% of their mean size (0.14 eV without RPBE)"}, "top_above_the_free_molecule_eV": {"rev-vdW-DF2": -0.54, "r²SCAN+rVV10": -0.72, "optB88-vdW": -0.51, "RPBE": -0.05, "range": "0.67 eV, 147% of their mean size (0.21 eV without RPBE)", "signs": "agree"}, "reaction_energy_eV": {"rev-vdW-DF2": 0.24, "r²SCAN+rVV10": 0.21, "optB88-vdW": 0.18, "RPBE": 0.15, "range": "0.09 eV, 46% of their mean size (0.06 eV without RPBE)", "signs": "agree"}, "rates": {"about": "By transition-state theory, at kT/h over the highest in free energy of the top and the two sides, with no tunnelling, diffusion or count of equivalent paths. Where two fragments meet, a constant is per site, and is to be multiplied by both coverages. The adsorbate's atoms vibrate harmonically on a rigid slab, with imaginary modes and those under 50 cm⁻¹ raised to that, which understates the entropy of what is loosely bound.", "°C": [200, 300, 400], "forward": {"rev-vdW-DF2_zero_point_change_to_the_top_eV": -0.19, "rev-vdW-DF2_prefactor_over_the_top_at_300_°C_per_s": "2.8e+13", "log10_rate_constant_per_s": {"rev-vdW-DF2": [-0.3, 2.1, 3.9], "r²SCAN+rVV10": [-1.9, 0.9, 2.8], "optB88-vdW": [-0.4, 2.1, 3.8], "RPBE": [0.2, 2.6, 4.3], "range": [2.1, 1.7, 1.5], "range_without_RPBE": [1.6, 1.2, 1.1]}}, "backward": {"rev-vdW-DF2_zero_point_change_to_the_top_eV": -0.06, "rev-vdW-DF2_prefactor_over_the_top_at_300_°C_per_s": "3.3e+12", "log10_rate_constant_per_s": {"rev-vdW-DF2": [0.0, 2.2, 3.8], "r²SCAN+rVV10": [-1.9, 0.7, 2.5], "optB88-vdW": [-0.8, 1.6, 3.2], "RPBE": [-0.4, 1.8, 3.4], "range": [1.9, 1.5, 1.3], "range_without_RPBE": [1.9, 1.5, 1.3]}}, "from_the_gas": {"about": "Of an ideal gas that is trapped at every collision, and then either leaves or takes this step, on 15 sites a nm².", "collisions_per_site_and_s_at_10_Pa": [15000.0, 14000.0, 13000.0], "log10_chance_per_collision": {"rev-vdW-DF2": [0.0, 0.0, 0.0], "r²SCAN+rVV10": [0.0, 0.0, 0.0], "optB88-vdW": [0.0, 0.0, 0.0], "RPBE": [-2.1, -2.3, -2.4], "range": [2.1, 2.3, 2.4], "range_without_RPBE": [0.0, 0.0, 0.0]}}}, "in_rev-vdW-DF2": {"apart": {"CH2NH*": "C to 1 Si; N to 1 Si", "CH2N*": "N to 1 Si", "H*": "H to 1 Si"}, "along_the_path": {"before": {"eV_against_the_top_on_the_structures_mesh": -0.99, "parting_N4–H5_Å": 1.03, "bonded": "N to 1 Si"}, "top": {"eV_against_the_top_on_the_structures_mesh": 0.0, "parting_N4–H5_Å": 1.49, "bonded": "N to 1 Si; H to 1 Si"}, "after": {"eV_against_the_top_on_the_structures_mesh": -1.23, "parting_N4–H5_Å": 3.74, "bonded": "N to 1 Si; H to 1 Si"}}, "at_the_top": {"bonds_to_the_slab_Å": {"N4–Si(s)": [1.79], "H5–Si(s)": [1.76]}, "own_bonds_Å": {"C1–H2": 1.1, "C1–H3": 1.1, "C1–N4": 1.27}, "bader_charge_e": -0.59, "bader_charges_e": {"C1": 0.69, "H2": 0.07, "H3": 0.07, "N4": -1.45, "H5": 0.04}, "work_function_eV": {"clean": 5.07, "with_it": 4.53}, "largest_move_of_a_slab_atom_Å": 0.15, "wavenumbers_cm-1": "1384i 51 141 246 324 460 486 799 995 1134 1250 1424 1595 2951 3040", "structure_Å": "C1 0.00 0.00 2.70; H2 0.27 0.60 3.58; H3 -0.23 -1.06 2.86; N4 -0.03 0.54 1.55; H5 0.29 1.98 1.35; Si(s) -0.42 -0.05 -0.10; Si(s) 0.71 3.10 0.06"}}, "notes": ["No barrier was sought between the gas and its adsorbed state."], "run_times": ["a search for a fragment's poses with the learned potential PET-MAD (101 atoms): 214 s on 16 vCPUs (AMD EPYC).", "a search for a step's saddles with the learned potential PET-MAD (101 atoms): 1,211 s on 16 vCPUs (AMD EPYC).", "rev-vdW-DF2 search for a saddle and its ends in our DFT code, with the learned potential PET-MAD choosing the steps (101 atoms): 1,119 s on 16 vCPUs (AMD EPYC).", "rev-vdW-DF2 relaxation of a slab in our DFT code (96 atoms): 43 s on 16 vCPUs (AMD EPYC).", "rev-vdW-DF2 single point on a slab in our DFT code, with a search for lower electronic states, 3 runs (96 to 101 atoms): 25 to 897 s each on 16 vCPUs (AMD EPYC, Intel Xeon).", "r²SCAN+rVV10 single point on a slab in our DFT code, with a search for lower electronic states, 2 runs (96 to 101 atoms): 137 to 155 s each on 16 vCPUs (AMD EPYC).", "optB88-vdW single point on a slab in our DFT code, with a search for lower electronic states, 2 runs (96 to 101 atoms): 42 to 45 s each on 16 vCPUs (AMD EPYC).", "RPBE single point on a slab in our DFT code, with a search for lower electronic states, 2 runs (96 to 101 atoms): 25 to 40 s each on 16 vCPUs (AMD EPYC).", "searches for saddles and their ends with a learned potential, and not DFT (101 atoms): 19 s on one shared H100.", "rev-vdW-DF2 force constants of an adsorbate by finite differences in our DFT code (101 atoms): 1,351 s on 16 vCPUs (Intel Xeon)."]}